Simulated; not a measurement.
{"formula": "Ba2Pt", "space_group": "P-3m1", "property": "Bader charges", "method": {"name": "r²SCAN+rVV10, with Bader's analysis of the density", "program": "our DFT code", "known_error": "In our tests on over 100 crystals, our DFT code's and VASP's mean charges of an element differed by 0.01 e in the median, and by about 0.3 e at most, in perchlorates, where our DFT code's match a calculation with all the electrons."}, "notes": ["A Bader charge is not an oxidation state: in a salt it's usually smaller, and in an alloy it also counts how the atoms share the space.", "Our own script averages the atoms' charges, and gives any maximum of the density on a bond between two like atoms of a non-metal or metalloid to those atoms.", "Electrons between the atoms, as in an electride, count as an atom's unless the density has a maximum there.", "The values leave out spin–orbit coupling."], "structure": {"cell": {"a": 4.537, "c": 7.51}, "sites": [["Ba", "2d", "1/3", "2/3", 0.2238], ["Pt", "1a", 0, 0, 0]], "relaxed_in": "r²SCAN+rVV10", "starting_structure": "a calculated one from the Alexandria database"}, "values": {"mean_charges_e": {"Ba": 0.86, "Pt": -1.72}, "mean_basin_volumes_Å3": {"Ba": 45.5, "Pt": 42.9}}, "ground_state": {"method": "r²SCAN+rVV10", "program": "our DFT code", "energy_above_hull_meV_per_atom": 0, "magnetic_order": "none"}, "run_times": {"this_property": ["Our DFT code, r²SCAN+rVV10 single point with Bader charges (3 atoms, 1,944 k-points): 17 s on 4 vCPUs (AMD EPYC)."]}}